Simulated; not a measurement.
{"formula": "BaMg2N2", "space_group": "P-3m1", "property": "orbital make-up of the electronic states", "method": {"name": "r²SCAN, with Löwdin's projections of the states", "program": "our DFT code", "known_error": "In our tests on 61 crystals, our DFT code and VASP agreed within 0.05 eV on a centre and 1 point on a share nine times in ten, but another choice of orbitals often changes a share by 10 to 60% of itself, and typically moves a centre by 0.1 eV, or by 0.3 for an early metal's d and 0.7 for a metal's p."}, "notes": ["Our DFT code projects the states on free atoms' orbitals, made orthogonal by Löwdin's method, and our own script averages over energy, so counts and shares are approximate.", "A shell's centre is the mean energy of the middle 80% of its filled states, over all its element's atoms, and its marks are the means around their 10% and 90% points. Its count includes its share of the bonds, so a formally empty shell has one too.", "What a shell has below the lowest energy that is counted, as in the 2s bands of N, O and F, is left out, so its count can be short.", "Energies are from the valence-band top, and states are counted down to −12 eV, or −17 for Ba 5p. A shell may have gaps between its marks, so its centre is a mean and needn't be a level. Weight in a distant band can pull a mark far out, and the centre too.", "The shares of the highest filled and the lowest empty state are means over any states that are degenerate with them. Those within 0.3 eV can differ, since a flatter band nearby can outweigh that state.", "The rest of the states lies in shells that aren't named, such as most elements' outer s, or in no orbital, as between the atoms. Most metals' empty p shells aren't projected on, so their neighbours' counts and shares take in part of that weight.", "The empty d shell of Ba is projected on for the shares, and not for the counts.", "The d shell of Ba is wide enough to take in part of the neighbours' states, so its weight in the filled states can be too high.", "These states are calculated without spin–orbit coupling, which would split Ba 5p.", "The remaining notes are on the crystal's structure and ground state.", "The gap in r²SCAN is typically 20 to 30% too narrow, by our tests."], "values": {"filled_shells": {"Ba 5p": {"electrons_per_atom": 5.9, "centre_eV": -12.36, "lower_mark_eV": -13.8, "upper_mark_eV": -11.2}, "N 2p": {"electrons_per_atom": 5.0, "centre_eV": -1.2, "lower_mark_eV": -2.7, "upper_mark_eV": -0.3}}, "shares_within_0.3_eV_of_the_valence_band_top_percent": {"N 2p": 90, "Ba 5d": 4, "the rest": 6}, "shares_within_0.3_eV_of_the_conduction_band_bottom_percent": {"Ba 5d": 82, "N 2p": 12, "the rest": 6}, "shares_of_the_highest_filled_state_percent": {"N 2p": 93, "the rest": 7}, "shares_of_the_lowest_empty_state_percent": {"Ba 5d": 82, "N 2p": 11, "the rest": 7}}, "structure": {"cell": {"a": 3.679, "c": 6.701}, "sites": [["Ba", "1a", 0, 0, 0], ["Mg", "2d", "1/3", "2/3", 0.3775], ["N", "2d", "1/3", "2/3", 0.7057]], "relaxed_in": "r²SCAN", "starting_structure": "a calculated one from the Open Quantum Materials Database"}, "ground_state": {"method": "r²SCAN", "program": "our DFT code", "energy_above_hull_meV_per_atom": 79, "magnetic_order": "none"}, "notes_on_the_results": {"notes": ["The highest energy at which Ba 5p holds most of the states is −10.75 eV, with no empty range between that and the next filled states."]}, "run_times": {"this_property": ["Our DFT code, r²SCAN single point with density of states, 2 runs (5 atoms, 256 k-points, 2,601-point k-mesh for the density of states): 12 to 14 s each on 4 vCPUs (AMD EPYC).", "Of these, the runs added for the analysis of the shells (methods run: r²SCAN) used 48 vCPU-seconds.", "Of these, the runs added for the analysis of the band edges (methods run: r²SCAN) used 56 vCPU-seconds.", "A calculation may also rest on runs that weren't added for it."]}}